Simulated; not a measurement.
{"formula": "Mn2Fe2Ni2GaAl", "space_group": "P-4m2", "property": "magnetic ground state among collinear orders", "method": {"name": "r²SCAN", "program": "dft", "known_error": "On metals of V to Ni other than oxides and halides in our tests, it told rightly whether a magnet has a net moment or is an antiferromagnet in 82 of 96, made strong magnets' net moments 14% too large on average, and gave moments to 13 of 22 that have no magnetic order. Its competing phases and elements may have used any of our builds. Put on one zero, their energies agreed within 0.13 meV per atom in nine of ten, but about one magnetic run in fifty ended in another state."}, "notes": ["The moments are spins alone, and a site's is that within a sphere whose radius is about 0.4 of its atom's shortest bond.", "A label such as Mn1 counts that element's sites, in the structure's order.", "The polarisation is averaged over about 0.1 eV.", "Moments that are too large can reverse the polarisation's sign, as they do in iron.", "r²SCAN puts the magnetic metals Cr, Fe and Co too low in energy beside many of their compounds, so one that has been made can seem unstable, most of all where that element is among its competing phases.", "In our tests r²SCAN made most magnetic metals' net moments too large, a few by over half. A weak moment can be several times too large, and even a large one may not be real."], "caution": "Some of these results are doubtful; see the notes after them.", "structure": {"cell": {"a": 4.068, "c": 5.806}, "sites": [["Mn", "1a", 0, 0, 0], ["Mn", "1c", 0.5, 0.5, 0.5], ["Fe", "2g", 0, 0.5, 0.2496], ["Ni", "2g", 0, 0.5, 0.7484], ["Ga", "1b", 0.5, 0.5, 0], ["Al", "1d", 0, 0, 0.5]], "relaxed_in": "r²SCAN", "starting_structure": "a calculated one from the Open Quantum Materials Database"}, "values": {"magnetic_order": "ferrimagnetic", "kind_of_order_is_decided_in_this_method": true, "net_moment_μB_per_formula_unit": 6.4, "magnetisation_T": 0.78, "site_moments_μB": {"Mn1": 3.24, "Mn2": 3.18, "Fe": [1.63, -2.44], "Ni": [0.54, 0.4], "Al": -0.04}, "spin_polarisation_at_fermi_level_percent": 34, "list_of_orders": [{"order": "the ground state's order (spins opposed in half of the Fe–Mn1 pairs at 2.50 Å, half of the Fe–Mn2 pairs at 2.50 Å, none of the Mn1–Mn1 pairs at 4.07 Å and none of the Mn1–Mn2 pairs at 4.09 Å)", "energy_meV_per_magnetic_atom": -14.4}, {"order": "spins opposed in half of the Fe–Mn1 pairs at 2.50 Å, half of the Fe–Mn2 pairs at 2.50 Å, none of the Mn1–Mn1 pairs at 4.07 Å and all of the Mn1–Mn2 pairs at 4.09 Å", "energy_meV_per_magnetic_atom": -0.5}, {"order": "parallel spins", "energy_meV_per_magnetic_atom": 0}, {"order": "spins opposed in all of the Fe–Mn1 pairs at 2.50 Å, none of the Fe–Mn2 pairs at 2.50 Å, none of the Mn1–Mn1 pairs at 4.07 Å and all of the Mn1–Mn2 pairs at 4.09 Å", "energy_meV_per_magnetic_atom": 17.1}, {"order": "Fe opposed to Mn (spins opposed in all of the Fe–Mn1 pairs at 2.50 Å, all of the Fe–Mn2 pairs at 2.50 Å, none of the Mn1–Mn1 pairs at 4.07 Å and none of the Mn1–Mn2 pairs at 4.09 Å)", "energy_meV_per_magnetic_atom": 53}]}, "ground_state": {"method": "r²SCAN", "program": "dft", "energy_above_hull_meV_per_atom": 112}, "notes_on_the_results": {"notes": ["By their coarse meshes of k-points, the list's energies can be several meV off.", "Spins are opposed in half of the Fe–Mn1 pairs at 2.50 Å and in half of the Fe–Mn2 pairs at 2.50 Å.", "This is the lowest state found from 28 collinear starts. The list's distances and energies, per magnetic atom, are from rougher runs with fewer k-points, on one structure close to the final one. With the two compared states relaxed and with the full k-points, this state lies 6.7 meV per magnetic atom below parallel spins. The list leaves out further states, from +2.1 up. The atoms that count as magnetic here are all of the Mn, all of the Fe and half of the Ni.", "By our own fit to the orders' energies, the couplings compete. So a non-collinear order, which this search leaves out, may be lower.", "In its magnetic order, a distortion shifts atoms by up to 0.05 Å, which is averaged out in the structure that is given."]}}